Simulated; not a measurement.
{"formula": "SiO2", "space_group": "P3_221", "property": "a dopant's or impurity's charge states, levels and formation energy", "of": {"defect": "Hf on Si's site"}, "series": ["Guests on Si's site in SiO2 (P3_221)", "Hf on Si's site in different crystals"], "results": {"r²SCAN": {"method": {"name": "r²SCAN supercell at one k-point, searched from several starting structures in PBEsol, with more supplied afterwards, corrected for its size, and set against HSE06's band edges, with the energies of the states that are stable or nearly so from a larger supercell of 162 atoms", "program": "VASP 6.6.1 for the supercells and the alignment of the band edges, and our DFT code for the host's permittivities, gap in HSE06 and competing phases, with our own scripts for the search, the relaxations and the size correction", "known_error": "As it's run here, against 33 measured levels of 4d and 5d metals on a site (21 in Si or Ge), this method was 0.18 eV off on average, or 14% of the gap (35% at worst), and mostly too high, where guessing mid-gap is 26% off. Any that it didn't find in the gap (5) count as at its edge. That passed our mark. The tests of the method as it's run here weren't blind: the calculation, and our rules for which values count, were refined after results on those cases had been seen, though nothing was fitted to them. Localised holes have come out as much as 0.8 eV too deep, which for Zn in Ga₂O₃ was 108% of the measured depth. Formation energies were checked only for 8 interstitial 3d metals in Si, and were 0.43 eV (16%) from measured ones on average, and mostly too low.", "formation_energies": "They are VASP's, all raised by 0.14 eV, which is our DFT code's difference from it on single points at a charge of 0, each with its own elements. That is because VASP's PAW files here are lighter."}, "values": {"host_band_gap_in_HSE06_eV": 7.79, "stable_charges": [1, 0, -2], "transition_levels": [{"charges": "+1/0", "rests_on": "the carrier's orbital in the distorted cell without it, which avoids self-interaction", "above_valence_band_eV": 0.83, "below_conduction_band_eV": 6.96, "kind": "hole localised at the defect"}, {"charges": "0/-2", "above_valence_band_eV": 7.15, "below_conduction_band_eV": 0.64}], "formation_energy_with_fermi_level_at_valence_band_top_eV": {"+1": 0.95, "0": 1.78, "-1": 9.59, "-2": 16.09}, "formation_energy_with_fermi_level_in_mid_gap_eV": 1.78, "growth_for_these_energies": {"favours_the_defect": "most", "chemical_potentials_from_elements_at_0_K_eV": {"Hf": -2.59, "Si": 0.0}, "in_equilibrium_with": ["solid HfSiO₄ from the Materials Project"]}, "unpaired_electrons": {"+1": 1, "0": 0, "-2": 0}, "capture_of_a_carrier": {"charge_before": 1, "captures": "electron", "zero_phonon_line_eV": 6.96, "relaxation_energy_eV": 3.64, "mean_phonon_energy_meV": 46, "huang_rhys_factor": null, "classical_barrier_to_nonradiative_capture_eV": 0.76, "emission_peak_if_radiative_eV": 3.32, "emission_width_at_300_K_eV": 1.14}}, "bader_charges": {"method": "Bader's partition of r²SCAN's density in our DFT code, on VASP's structures and spins, in units of e. They are usually much smaller than formal charges.", "by_the_cell's_charge": {"0": {"guest": 2.68, "atom_that_it_replaces": 3.37, "nearest_neighbours": [{"element": "O", "count": 4, "mean_charge": -1.5, "in_the_perfect_crystal": -1.68}]}, "−2": {"guest": 2.55, "atom_that_it_replaces": 3.37, "nearest_neighbours": [{"element": "O", "count": 4, "mean_charge": -1.53, "in_the_perfect_crystal": -1.68}]}}}, "second_code": {"method": "Our DFT code repeated the stable states in r²SCAN as single points on VASP's structures and spins, with its own PAW files and its own energies of the elements. It then searched each for a lower electronic state, with the spin free and the atoms held. The structures, the band edges, any change in a larger supercell and any hydrogen-like estimate are taken from the first calculation, so those aren't checked. For a localised carrier only the closed shell at its structure was repeated, since its energy is taken from that.", "levels_above_valence_band": {"(+1/0)": {"VASP_eV": 0.83, "dft_eV": 0.82, "difference_as_percent_of_the_gap": -0.1}, "(0/−2)": {"VASP_eV": 7.15, "dft_eV": 7.16, "difference_as_percent_of_the_gap": 0.1}}, "formation_energy_from_the_elements_in_mid_gap": {"VASP_eV": -0.95, "dft_eV": -0.81, "difference_as_percent": 14.8}, "search_by_charge": {"0": "It found no state more than 0.05 eV lower.", "−2": "It found no state more than 0.05 eV lower."}}}, "HSE06": {"method": {"name": "HSE06 supercell at one k-point, with the atoms relaxed from where r²SCAN left them after a search in PBEsol, and also from where the other hybrid did, and from the structures that were supplied afterwards, and corrected for its size, with r²SCAN's changes of energy in a larger supercell of 162 atoms", "program": "Our DFT code, after the semilocal runs in VASP 6.6.1, with our own scripts for the search, the relaxations and the size correction", "known_error": "As it's run here, against 33 measured levels of 4d and 5d metals on a site (21 in Si or Ge), this method was 0.12 eV off on average, or 10% of the gap (32% at worst), and mostly too high, where guessing mid-gap is 26% off. Any that it didn't find in the gap (6) count as at its edge. That passed our mark. The tests of the method as it's run here weren't blind: the calculation, and our rules for which values count, were refined after results on those cases had been seen, though nothing was fitted to them. It usually binds a localised hole less deeply than the study in r²SCAN does."}, "values": {"stable_charges": null, "transition_levels": null}}, "DD-RSH-CAM": {"method": {"name": "DD-RSH-CAM supercell at one k-point, with the atoms relaxed from where r²SCAN left them after a search in PBEsol, and also from where the other hybrid did, and from the structures that were supplied afterwards, and corrected for its size, with r²SCAN's changes of energy in a larger supercell of 162 atoms", "program": "Our DFT code, after the semilocal runs in VASP 6.6.1, with our own scripts for the search, the relaxations and the size correction", "known_error": "As it's run here, against 31 measured levels of 4d and 5d metals on a site (21 in Si or Ge), this method was 0.17 eV off on average, or 13% of the gap (32% at worst), and mostly too high, where guessing mid-gap is 25% off. Any that it didn't find in the gap (6) count as at its edge. That passed our mark. It gave no value for 2 more. The tests of the method as it's run here weren't blind: the calculation, and our rules for which values count, were refined after results on those cases had been seen, though nothing was fitted to them. Localised holes have come out over 1 eV too deep, which for Li in MgO is over 150% of the measured depth."}, "values": {"host_band_gap_eV": 10.96, "stable_charges": [2, 1, 0, -2], "transition_levels": [{"charges": "+2/+1", "above_valence_band_eV": 1.74, "below_conduction_band_eV": 9.23}, {"charges": "+1/0", "above_valence_band_eV": 1.99, "below_conduction_band_eV": 8.98}, {"charges": "0/-2", "above_valence_band_eV": 9.4, "below_conduction_band_eV": 1.57}], "capture_of_a_carrier": {"charge_before": 1, "captures": "electron", "zero_phonon_line_eV": 8.98, "relaxation_energy_eV": 4.21, "mean_phonon_energy_meV": 53, "huang_rhys_factor": null, "classical_barrier_to_nonradiative_capture_eV": 1.35, "emission_peak_if_radiative_eV": 4.77, "emission_width_at_300_K_eV": 1.27}, "further_charges_may_be_stable": true}}}, "agreement": "The functionals r²SCAN and DD-RSH-CAM agree that this defect can turn positive (a donor level) or negative (an acceptor level), but not on its charges: in r²SCAN it is stable at a charge of +1, 0 and −2; in DD-RSH-CAM at +2, +1, 0 and −2. A level counts here however deep it is, and needn't dope the crystal. Further charges may be stable in DD-RSH-CAM. The defect has no settled list of charges in HSE06. Of the levels that can be compared, (+1/0) differs most: r²SCAN and DD-RSH-CAM put it 11% and 18% of the way up their gaps, and differ by 7% of the gap. Levels that aren't settled in HSE06 are left out of this comparison, and may differ more. These results aren't independent: they share the structures that were supplied, the hybrids otherwise start from r²SCAN's structures and spins, or from each other's, and try no other charge, and r²SCAN takes HSE06's band edges.", "formation_energy_from_the_elements_in_mid_gap": {"about": "The guest comes from its element at 0 K, and any atom that it replaces returns to its own, so no compound limits their chemical potentials. The Fermi level is in the middle of HSE06's gap, and each method has its own lowest charge there. The elements have r²SCAN's structures and magnetic orders in each method, but for weak moments and moves worth under 0.05 eV, and any change that r²SCAN found in a larger supercell is added in each, unless the notes on HSE06 say otherwise. Unless it's noted otherwise, the r²SCAN and rev-vdW-DF2 values are VASP's, shifted by our DFT code's difference from it on single points in r²SCAN. The HSE06 value comes from the same code and supercells as its levels, with no dispersion forces. The rev-vdW-DF2 value comes from single points in VASP on r²SCAN's structures and spins, at each charge within 0.5 eV of the lowest in r²SCAN. HSE06's and rev-vdW-DF2's formation energies haven't been checked against measurements.", "r²SCAN": {"program": "VASP, shifted towards our DFT code", "charge": 0, "energy_eV": -0.81}, "HSE06": {"no_value": "It isn't settled in this method."}, "rev-vdW-DF2": {"program": "VASP, shifted towards our DFT code", "charge": 0, "energy_eV": -0.86}, "agreement": {"on_the_sign": "they agree", "spread_eV": 0.05, "spread_as_percent_of_the_mean_size": 6}}, "explaining_quantities": {"about": "These are for the first supercell, and the charges that came out stable, except those whose energy is only an estimate. Each functional relaxes from the last one's structure, and stops once it's predicted to gain under 8 meV more (16 in r²SCAN, after its first step), so distances may be a few hundredths of an Å off its own minimum, or still the last one's. One k-point can split bonds that should be equal, by as much as 6% for a soft centre in a narrow gap, and so a splitting of that size doesn't show a real distortion. A guest's move off its site may be false too. Orbitals are Kohn–Sham ones at the supercell's one k-point, which misses the band edges, and count from that functional's own valence-band top with no correction for the cell's charge, so they aren't transition levels. The nearest atoms needn't all be bonded.", "host_band_edges_on_r²SCAN's_structure_with_the_mean_potentials_aligned": {"r²SCAN": {"valence_band_top_eV": 0.0, "conduction_band_bottom_eV": 6.6}, "HSE06": {"valence_band_top_eV": -0.89, "conduction_band_bottom_eV": 6.9}}, "host_static_permittivity_in_r²SCAN_principal_values": [4.4, 4.4, 4.6], "r²SCAN": {"moments_and_shares": "within VASP's atomic spheres", "nearest_atoms_of_the_replaced_atom_Å": {"O": [1.61, 1.61, 1.62, 1.62]}, "by_charge": {"+1": {"nearest_atoms_Å": {"O": [1.88, 1.91, 1.93, 2.26]}, "guest_off_its_site_Å": 1.35, "largest_move_of_a_host_atom_Å": 0.59, "percent_of_the_trapped_carrier_on_the_guest": 0}, "0": {"nearest_atoms_Å": {"O": [1.92, 1.93, 1.93, 1.93]}, "guest_off_its_site_Å": 0.17, "largest_move_of_a_host_atom_Å": 0.43, "the_cell's_moment_μB": 0, "highest_filled_orbital": {"eV": 0.0, "percent_on_the_guest": 2}, "lowest_empty_orbital": {"eV": 7.02, "percent_on_the_guest": 8}}, "-2": {"nearest_atoms_Å": {"O": [1.92, 1.96, 1.99, 2.03]}, "guest_off_its_site_Å": 0.56, "largest_move_of_a_host_atom_Å": 1.66, "the_cell's_moment_μB": 0, "highest_filled_orbital": {"eV": 2.93, "percent_on_the_guest": 22}, "lowest_empty_orbital": {"eV": 7.03, "percent_on_the_guest": 50}}}}, "HSE06": {"moments_and_shares": "Hirshfeld's and Voronoi's, in our DFT code", "nearest_atoms_of_the_replaced_atom_Å": {"O": [1.61, 1.61, 1.61, 1.61]}, "by_charge": {"0": {"is_settled": false, "nearest_atoms_Å": {"O": [1.91, 1.91, 1.92, 1.92]}, "guest_off_its_site_Å": 0.16, "largest_move_of_a_host_atom_Å": 0.42, "the_cell's_moment_μB": 0, "highest_filled_orbital": {"eV": 0.0, "percent_on_the_guest": 1}, "lowest_empty_orbital": {"eV": 8.23, "percent_on_the_guest": 3}}, "-2": {"is_settled": false, "nearest_atoms_Å": {"O": [1.92, 1.96, 2.0, 2.04]}, "guest_off_its_site_Å": 0.57, "largest_move_of_a_host_atom_Å": 1.68, "the_cell's_moment_μB": 0, "highest_filled_orbital": {"eV": 3.21, "percent_on_the_guest": 15}, "lowest_empty_orbital": {"eV": 8.22, "percent_on_the_guest": 25}}}}, "DD-RSH-CAM": {"moments_and_shares": "Hirshfeld's and Voronoi's, in our DFT code", "nearest_atoms_of_the_replaced_atom_Å": {"O": [1.59, 1.59, 1.59, 1.59]}, "by_charge": {"+2": {"nearest_atoms_Å": {"O": [1.86, 1.89, 2.12, 2.26, 2.27]}, "guest_off_its_site_Å": 1.66, "largest_move_of_a_host_atom_Å": 1.09, "the_cell's_moment_μB": 0, "highest_filled_orbital": {"eV": 0.06, "percent_on_the_guest": 0}, "lowest_empty_orbital": {"eV": 9.63, "percent_on_the_guest": 29}}, "+1": {"nearest_atoms_Å": {"O": [1.87, 1.9, 1.92, 2.27]}, "guest_off_its_site_Å": 1.39, "largest_move_of_a_host_atom_Å": 0.59, "the_cell's_moment_μB": 1, "moment_on_the_guest_μB": 0.0, "highest_filled_orbital": {"eV": 0.02, "percent_on_the_guest": 0}, "lowest_empty_orbital": {"eV": 7.74, "percent_on_the_guest": 0}}, "0": {"nearest_atoms_Å": {"O": [1.9, 1.9, 1.91, 1.91]}, "guest_off_its_site_Å": 0.17, "largest_move_of_a_host_atom_Å": 0.45, "the_cell's_moment_μB": 0, "highest_filled_orbital": {"eV": 0.01, "percent_on_the_guest": 1}, "lowest_empty_orbital": {"eV": 11.35, "percent_on_the_guest": 3}}, "-2": {"nearest_atoms_Å": {"O": [1.91, 1.95, 1.98, 2.03]}, "guest_off_its_site_Å": 0.59, "largest_move_of_a_host_atom_Å": 1.76, "the_cell's_moment_μB": 0, "highest_filled_orbital": {"eV": 3.96, "percent_on_the_guest": 16}, "lowest_empty_orbital": {"eV": 11.36, "percent_on_the_guest": 21}}}}}, "structure": {"host": {"relaxed_in": "r²SCAN", "relaxed_by": "our DFT code", "cell": {"a": 4.92, "c": 5.416}, "sites": [["Si", "3a", 0.4689, 0, "2/3"], ["O", "6c", 0.1439, 0.7308, 0.5489]], "starting_structure": "a measured one from the Crystallography Open Database"}, "defect_in_r²SCAN": {"supercell_vectors_Å": [[-4.92, -8.521, 0.0], [-9.839, 0.0, 0.0], [0.0, 0.0, -10.832]], "the_16_nearest_atoms_from_the_guest_by_charge_Å": {"+1": [["O", -0.13, 0.98, 1.6], ["O", -0.22, -1.89, 0.07], ["O", 1.73, 0.25, -0.81], ["O", -0.73, 1.42, -1.6], ["O", -2.38, 0.31, -0.21], ["O", 1.9, -0.92, 1.8], ["Si", -2.27, 1.74, -1.03], ["Si", 0.02, -2.94, -1.15], ["Si", 2.53, 1.6, -1.2], ["Si", 0.02, 2.11, 2.72], ["O", -0.87, -2.38, -2.39], ["Si", 0.18, 1.98, -2.94], ["O", 2.57, 2.54, 0.12], ["O", -2.89, -1.13, 1.89], ["O", -2.2, 2.92, 0.04], ["O", 1.55, -2.92, -1.65]], "0": [["O", -1.08, -1.44, -0.67], ["O", -1.07, 1.45, 0.67], ["O", 1.15, -0.55, 1.46], ["O", 1.15, 0.56, -1.45], ["Si", 1.68, -1.99, 1.92], ["Si", 1.68, 2.0, -1.92], ["Si", -0.91, -2.48, -1.89], ["Si", -0.92, 2.48, 1.89], ["O", -1.74, -1.81, 2.36], ["O", 1.64, -2.97, 0.62], ["O", -1.74, 1.82, -2.36], ["O", 1.64, 2.98, -0.62], ["O", 0.61, -2.54, -2.43], ["O", 0.61, 2.55, 2.43], ["O", -3.75, -0.67, 1.14], ["O", -3.75, 0.68, -1.14]], "-2": [["O", -1.6, -0.91, 0.53], ["O", 1.27, -0.34, 1.45], ["O", -0.64, 1.84, 0.42], ["O", 1.33, 0.82, -1.3], ["Si", -0.35, -1.96, -1.84], ["Si", 1.89, -1.74, 1.91], ["Si", -0.61, 2.7, 1.75], ["O", 1.95, -2.69, 0.57], ["Si", 1.95, 2.17, -1.82], ["O", -1.49, 2.08, -2.43], ["Si", -2.77, -1.6, 1.59], ["O", -1.63, -1.57, 2.8], ["O", -3.42, 0.97, -1.04], ["O", -1.42, -1.55, -3.06], ["O", -1.0, -3.38, -1.24], ["O", 0.86, 2.81, 2.42]]}}}, "notes": {"on all the methods": ["Charges from +2 to −2 were calculated, in a supercell of 72 atoms whose images lie 9.8 Å apart. There, at one mean-value k-point, away from Γ, VASP relaxed 45 defect structures with PBEsol, and then, with r²SCAN, the best at each charge that the defect held. A relaxation stops, often at its first step in the second functional, once it is predicted to gain under 4 meV more in the first or 8 meV in the second (16 after its first step), and that gain is counted. One that runs out of steps may have up to 50 meV left. The size correction (after Kumagai and Oba) uses a static permittivity of 4.4 to 4.6 by axis. Of the structures in PBEsol, 16 began from random distortions, at charges of 0 and −2. Where PBEsol left other forms near the best there, the lowest few were relaxed in r²SCAN too. Last, four in PBEsol began from the best structure of a nearby charge. That stage found no clearly lower state that is counted. Since the first supercell's size can decide between close structures, one more of them, at a charge of −2, was relaxed in r²SCAN in a larger one too. For the charge −2 such a structure lies 0.17 eV (2% of HSE06's gap) below the earlier choice there, and 0.07 eV below it in the first supercell. It takes that one's place in both cells. Unless it was supplied later, a structure that was replaced didn't go on to the hybrids, in which it could be the lower. After all that, one more structure was supplied, since other runs of ours suggested a lower state or a further stable charge. At +2 there was one from an earlier pass of this study, which only a hybrid had reached. That one was relaxed in r²SCAN in the first supercell and, if it was sound there, in the larger one, which decides. At +2 it gave no clearly lower state that is counted in r²SCAN.", "An electron that might trap itself beside it wasn't sought.", "Every value leaves out spin–orbit coupling, which in r²SCAN hardly changes the host's gap. It is strong in the 5d shell of Hf, so any level or spin that involves that shell is less sure.", "The host was relaxed with its symmetry kept. On a coarser k-mesh that both codes took, VASP's gap with the supercell's PAW files differs from our DFT code's in HSE06 by −0.005 eV (−0.1%), and in DD-RSH-CAM by −0.001 eV (+0.0%).", "DD-RSH-CAM's share of exact exchange comes from the electronic permittivity in r²SCAN, and wasn't made self-consistent. Fitted to the screening in the random-phase approximation on r²SCAN's bands, its inverse range is 1.42 Å⁻¹.", "The search can still miss a lower structure. In 91 settled defects of a random sample, twelve further random starting structures at each charge that they held lowered the least energy at some Fermi level by over 0.1 eV in 11, in r²SCAN's first supercell. The median of those falls was 0.4 eV (17% of the gap), and the largest 1.9 eV. Counting unstable charges too, 27 of 424 states fell by over 0.1 eV. This record's values include no such further random structures.", "To scale any error here, 0.1 eV is 1.3% of this crystal's gap in HSE06. The tests and other runs of ours that the methods' notes cite mostly used earlier builds of the programs."], "on r²SCAN": ["Aligned by the mean electrostatic potential, HSE06's valence-band top lies 0.89 eV below r²SCAN's, and its conduction-band bottom 0.30 eV above r²SCAN's, whose gap is 6.60 eV with the supercell's settings. Unless it is said below, a deep level stays put while those edges move, so its depth changes by that edge's shift.", "With r²SCAN, VASP also relaxed the states that are stable or nearly so in a larger supercell, of 162 atoms whose images lie 13.8 Å apart, and corrected them likewise. That changed their energies by −0.01 eV at +1 with the hole trapped, −0.10 eV at 0, −0.08 eV at −1 and +0.04 eV at −2. The results include those changes, while the structures and the relaxation that follows a capture are the first cell's. Any other charge takes the change of the nearest one that was repeated without a trapped carrier, or of that one's earlier structure where the larger cell chose another. Counting from the valence-band top, and with the structures that the larger cell chose, the first cell alone gave (+1/0) at 0.92 eV; (0/−2) at 7.08 eV. A still larger cell might move the formation energy by up to as much again, either way.", "At the level (+1/0) the hole is localised on a single O (one with 1 Hf and 1 Si neighbours). Its energy is taken from the orbital that it empties, in the distorted cell with that orbital filled, since r²SCAN would spread it out, and moves with the valence-band top from r²SCAN to HSE06. The level (0/−2) takes more than one electron at once (negative U), and there the charge −1 lies 0.66 eV higher.", "At a charge of 0, it has 4 O at 1.93 Å, where Si had 4 O at 1.61 Å. At a charge of −2, it has 4 O at 1.92 to 2.03 Å, where Si had 4 O at 1.61 Å, and lies 0.6 Å off the site, and one O atom has moved 1.7 Å off its site. At a charge of +1 the defect has the localised hole. 90% of its orbital is on one O. The O's bond to Si, of 1.60 Å, lengthens by 0.05 Å, and its bond to Hf, of 1.93 Å, lengthens by 0.84 Å. The angle between those two bonds opens from 132° to 144°.", "At a charge of +1 the defect can capture an electron from the conduction-band bottom, which frees 6.96 eV. The atoms then move, by 16.5 amu^½ Å in mass-weighted distance, and give 3.64 eV to phonons, so the emission peaks at 3.32 eV. Of that relaxation, 0.38 eV is the correction for the cell's size, mostly for the ions' polarisation beyond it. The motion and its forces are only those within the cell. By the forces that set off that motion, the phonons' mean energy is 46 meV. That makes the band 0.96 eV wide at half its height in the cold, and 1.14 eV at 300 K. The two states' parabolas cross 0.76 eV up, which is the classical barrier to capture without light. Any error in HSE06's gap passes into these energies. Stiff modes rule the phonons' mean energy, and far softer ones the atoms' motion, so that Huang–Rhys factor can't be trusted. This isn't the light of a transition within Hf's own d or f shells, which wasn't calculated. In our tests of an earlier version of this method in GaN, emission peaks were 0.15 to 0.9 eV too low, or 4 to 26% of its gap.", "Where Hf has a partly filled d or f shell, its levels are less sure, since r²SCAN misplaces such a shell.", "By this method a hole also traps itself in the perfect crystal, by 0.68 eV, so no more than the rest of its depth binds it to the defect.", "With the Fermi level at the valence-band top, the formation energy is 2.12 eV at a charge of +2. By these runs that charge is never stable, and in a larger cell the defect may not keep it.", "O₂ is taken as no richer than at 1000 K and 1 bar, and all else is at 0 K.", "The supercell's shape and volume were held, and the strain around this Hf reaches its images, so the formation energies may be too high or too low.", "By this method, the last two electrons at a charge of −2 leave the spin as it was, and this Hf's bonds about as long. So they may be a pair that the perfect crystal would trap too, which wasn't calculated, and that charge may not be the defect's own. HSE06 often makes so wide a gap too narrow, by a few tenths of an eV or, in the widest, by over 2 eV, so levels may lie further from one edge or both than is given, and one just inside the true gap may be missed. The edges' error also passes into the formation energies of charged states, and of those with a shallow or localised carrier.", "The chemical potentials rest on energies at 0 K in r²SCAN, by our DFT code, of the elements, the host and any competing phases, each relaxed within its symmetry and searched for lower magnetic states in small cells. Those phases were picked from lists of known and predicted crystals by earlier calculations and learned potentials' estimates, so one may have been missed. Unmeasured cells that seem to be only the host with a little of the guest weren't counted.", "The formation energy depends only on the difference between the two chemical potentials, and other pairs may give the same.", "Only the nearest neighbours are listed, so longer bonds may be left out."], "on HSE06": ["Our DFT code then relaxed the perfect cell and seven of the defect's structures in HSE06, on the same lattice. The perfect cell's atoms moved by up to 0.02 Å, which gained 0.04 eV, and the defect's structures were given the same moves beforehand. The valence-band top and the gap of 7.82 eV are HSE06's by our DFT code for the crystal's own cell, whose atoms were relaxed likewise, but on a k-mesh and with its symmetry kept. That widened the gap by 0.03 eV.", "At each structure's end our DFT code searched for a lower electronic state, with the net spin free. The atoms were held in that search, so it can miss a state that is lower only once they have moved. For the states that count it found none more than 0.03 eV lower.", "At a charge of +2 the defect was also relaxed from the structure and spin that it has in DD-RSH-CAM, which gave the state that counts, whose gain on relaxing is from there. Last, this hybrid relaxed the defect straight from each supplied structure. At +2 that gave no clearly lower state that is counted.", "With r²SCAN, VASP also relaxed the states that are stable or nearly so in a larger supercell, of 162 atoms whose images lie 13.8 Å apart, and corrected them likewise. That changed their energies by −0.01 eV at +1, −0.10 eV at 0, −0.08 eV at −1 and +0.04 eV at −2. HSE06 wasn't run in that cell, and its energies at those charges are given the same changes. Any other charge takes the change of the nearest one that was repeated without a trapped carrier, or of that one's earlier structure where the larger cell chose another. Where its own hole is spread and not trapped, that state takes the change of the one without it. But the hybrid's state takes −0.05 eV at +2 instead, which is r²SCAN's change for another of its structures or spins.", "Its levels in HSE06 aren't settled, since the study in r²SCAN, with self-interaction taken out, traps a hole on it, and the hybrid binds it less than that study does, and by under 0.6 eV if at all, starting from a structure from that study.", "Counting from the valence-band top, the study from r²SCAN's energies, in HSE06's gap of 7.79 eV on r²SCAN's structure, has (+1/0) at 0.83 eV; (0/−2) at 7.15 eV. That study's energy at a charge of +1 isn't plain r²SCAN's, whose self-interaction tends to spread a carrier. The trapped hole's energy is taken from its orbital, as calculated in the same structure without that carrier.", "These further numbers aren't settled. By HSE06's own states, at +2, +1, 0, −1 and −2, (+1/0) lies 0.28 eV inside the valence band, and (0/−2) lies 0.69 eV below the conduction-band bottom."], "on DD-RSH-CAM": ["Our DFT code then relaxed the perfect cell and seven of the defect's structures in DD-RSH-CAM, on the same lattice. The perfect cell's atoms moved by up to 0.10 Å, which gained 1.10 eV, and the defect's structures were given the same moves beforehand. The valence-band top and the gap of 10.96 eV are DD-RSH-CAM's by our DFT code for the crystal's own cell, whose atoms were relaxed likewise, but on a k-mesh and with its symmetry kept. That widened the gap by 0.13 eV. DD-RSH-CAM's share of exact exchange falls from 100% at short range to 42% at long range, which is the inverse of the crystal's electronic permittivity, and is half way between at 0.3 Å.", "At each structure's end our DFT code searched for a lower electronic state, with the net spin free. The atoms were held in that search, so it can miss a state that is lower only once they have moved. For the states that count it found none more than 0.03 eV lower.", "At a charge of +2 the defect was also relaxed from the structure and spin that it has in HSE06, which gave no clearly lower state that it holds tightly. Last, this hybrid relaxed the defect straight from each supplied structure. At +2 that gave no clearly lower state that is counted.", "With r²SCAN, VASP also relaxed the states that are stable or nearly so in a larger supercell, of 162 atoms whose images lie 13.8 Å apart, and corrected them likewise. That changed their energies by −0.01 eV at +1, −0.10 eV at 0, −0.08 eV at −1 and +0.04 eV at −2. DD-RSH-CAM wasn't run in that cell, and its energies at those charges are given the same changes. Any other charge takes the change of the nearest one that was repeated without a trapped carrier, or of that one's earlier structure where the larger cell chose another. Where its own hole is spread and not trapped, that state takes the change of the one without it. But the hybrid's state takes −0.05 eV at +2 instead, which is r²SCAN's change for another of its structures or spins.", "As the Fermi level rises through the gap, the defect's charge goes from +2 to +1, then 0, then −2. (+2/+1) lies 1.74 eV above the valence-band top and 9.23 eV below the conduction-band bottom. (+1/0) lies 1.99 eV above the valence-band top and 8.98 eV below the conduction-band bottom. (0/−2) lies 9.40 eV above the valence-band top and 1.57 eV below the conduction-band bottom. It takes more than one electron at once (negative U), and there the charge −1 lies 0.65 eV higher.", "Counting from the valence-band top, the study from r²SCAN's energies, in HSE06's gap of 7.8 eV, has (+1/0) at 0.83 eV; (0/−2) at 7.15 eV. That puts (+1/0) 6.96 eV and (0/−2) 0.64 eV below HSE06's conduction-band bottom. That study's energy at a charge of +1 isn't plain r²SCAN's, whose self-interaction tends to spread a carrier. The trapped hole's energy is taken from its orbital, as calculated in the same structure without that carrier.", "At a charge of 0, it has 4 O at 1.90 Å, where Si had 4 O at 1.59 Å. At a charge of +1, with one unpaired electron and 90% of the atoms' spin on one O, it has 4 O at 1.87 to 2.27 Å, where Si had 4 O at 1.59 Å (of which 1 O is now 2.83 Å away), and lies 1.4 Å off the site. At a charge of +2, it has 4 O at 1.86 to 2.26 Å, where Si had 4 O at 1.59 Å (of which 1 O is now 2.79 Å away), and lies 1.7 Å off the site, and 4 O atoms have moved 0.8 to 1.1 Å off their sites, and two O have formed a bond of 1.42 Å. At a charge of −2, it has 4 O at 1.91 to 2.03 Å, where Si had 4 O at 1.59 Å, and lies 0.6 Å off the site, and one O atom has moved 1.8 Å off its site.", "The defect's own relaxation in DD-RSH-CAM gained 0.49 eV at +2, 0.22 eV at +1, 0.07 eV at 0, 0.16 eV at −1 and 0.44 eV at −2. With self-interaction taken out, the study in r²SCAN traps a hole 0.83 eV from the valence-band top, at a charge of +1. Methods can differ by half an eV or more on such a carrier, even on one structure.", "At a charge of +1 the defect can capture an electron from the conduction-band bottom, which frees 8.98 eV. The atoms then move, by 17.2 amu^½ Å in mass-weighted distance, and give 4.21 eV to phonons, so the emission peaks at 4.77 eV. Of that relaxation, 0.39 eV is the correction for the cell's size, mostly for the ions' polarisation beyond it. The motion and its forces are only those within the cell. By the forces that set off that motion, the phonons' mean energy is 53 meV. That makes the band 1.12 eV wide at half its height in the cold, and 1.27 eV at 300 K. The two states' parabolas cross 1.4 eV up, which is the classical barrier to capture without light. Any error in DD-RSH-CAM's gap passes into these energies. Stiff modes rule the phonons' mean energy, and far softer ones the atoms' motion, so that Huang–Rhys factor can't be trusted. This isn't the light of a transition within Hf's own d or f shells, which wasn't calculated. This hybrid's light, as it's calculated here, wasn't checked against measurement.", "Where Hf has a partly filled d or f shell, its levels are less sure, since its starting structures and spins come mostly from semilocal functionals, and a hybrid too can misplace such a shell. At a charge of +2 even the tetrahedra far from the defect turn, though they keep their bonds, so the energy there depends more than usual on the cell's size.", "In the study in r²SCAN, the last hole at a charge of +2 is bound hardly more deeply, if at all, than one that traps itself in the perfect crystal, which gains 0.68 eV with its self-interaction avoided. So it may belong or pass to the host, and that charge may not be stable. In the study in r²SCAN, the last two electrons at a charge of −2 leave the spin as it was, and this Hf's bonds about as long. So they may be a pair that the perfect crystal would trap too, which wasn't calculated, and that charge may not be the defect's own. In our tests on oxides of Zn, Cd or main-group metals, DD-RSH-CAM's gap was usually wider than the measured one, in nine of them by 0.7 eV on average. So this gap may be too wide, and levels may lie nearer one edge or both than is given.", "The search didn't go past a charge of +2, at which two O are bonded to each other. Such a state can often take a further hole, so a higher charge may be stable.", "The search can miss holes that are trapped on separate anions, and the hybrid was given a further start for them only where its notes say so, on one choice of atoms. So a state with several holes may lie lower than any here, by some tenths of an eV or more, which would move or add levels on the valence band's side.", "At a charge of +2, some of the holes are in a bond between the host's own O atoms. We have no sound result for such a bond in the perfect crystal, which may form it as readily, so a level at which it forms may be the host's rather than the guest's.", "This Hf has no valence electron left to give once the defect's charge is 0, so at +2 the further holes are on the host's atoms.", "Only the nearest neighbours are listed, so longer bonds may be left out."]}, "run_times": ["HSE06 single point, with a search for lower states, in our DFT code (72 atoms): 142 s on 8 vCPUs (AMD EPYC).", "HSE06 relaxation, with a search for lower states, in our DFT code, 3 runs (72 atoms): 133 to 582 s each on 8 vCPUs (AMD EPYC, Intel Xeon).", "HSE06 band edges of the host in our DFT code (9 atoms): 10 s on 16 vCPUs (AMD EPYC).", "HSE06 relaxation of the host's own cell in our DFT code (9 atoms): 19 s on 8 vCPUs (AMD EPYC).", "HSE06 band edges of the host in our DFT code (9 atoms): 29 s on 8 vCPUs (Intel Xeon).", "HSE06 relaxation, with a search for lower states, in our DFT code, 4 runs (72 atoms): 15 to 31 s each on one H200.", "DD-RSH-CAM single point, with a search for lower states, in our DFT code (72 atoms): 212 s on 8 vCPUs (AMD EPYC).", "DD-RSH-CAM relaxation, with a search for lower states, in our DFT code, 3 runs (72 atoms): 233 to 1,018 s each on 8 vCPUs (AMD EPYC, Intel Xeon).", "DD-RSH-CAM band edges of the host in our DFT code (9 atoms): 22 s on 16 vCPUs (AMD EPYC).", "DD-RSH-CAM relaxation of the host's own cell in our DFT code (9 atoms): 56 s on 8 vCPUs (AMD EPYC).", "DD-RSH-CAM band edges of the host in our DFT code (9 atoms): 30 s on 8 vCPUs (AMD EPYC).", "DD-RSH-CAM relaxation, with a search for lower states, in our DFT code, 3 runs (72 atoms): 27 to 54 s each on one H100.", "DD-RSH-CAM relaxation, with a search for lower states, in our DFT code, 3 runs (72 atoms): 35 to 64 s each on one H200.", "HSE06 relaxation, with a search for lower states, in our DFT code, 2 runs (72 atoms): 19 to 23 s each on one H100.", "DD-RSH-CAM single point, with a search for lower states, in our DFT code (72 atoms): 14 s on one H100.", "r²SCAN single point, with a search for lower states, in our DFT code, 4 runs (72 atoms): 26 to 90 s each on 8 vCPUs (AMD EPYC, Intel Xeon).", "r²SCAN single point of a reference in our DFT code, 2 runs (2 atoms): 3 to 7 s each on 8 vCPUs (AMD EPYC)."]}